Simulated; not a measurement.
{"formula": "YFe5B2", "space_group": "Immm", "property": "magnetocrystalline anisotropy and orbital moments", "method": {"name": "r²SCAN with spin–orbit coupling, in the projected form, by second variation, summed by tetrahedra, without the spins' canting", "program": "dft", "known_error": "On 20 ferromagnetic metals in our tests, given their measured structures and orders, it had the measured easy direction for 16 and the anisotropy constant within a factor of two for 10, but another order can reverse its sign. r²SCAN has no unique form for spins that can tilt. On 60 random magnets with small cells, in the DFT code but with smearing, older PAW data and coarser k-meshes, the spin–orbit part in its multicollinear form, which we trust less, differed from the projected form's by a median of 21%, and had the other sign for 6."}, "notes": ["The anisotropy field is 2K/M, the magnetic hardness is √(K/μ₀M²), and the bound on the energy product is for a coercivity as large as that field.", "The anisotropy is for 0 K, and includes the dipolar energy. We haven't tested the orbital moments against measurements.", "An element's sites are numbered as they come in the structure.", "The remaining notes are on the crystal's structure and ground state.", "r²SCAN puts the magnetic metals Cr, Fe and Co too low in energy beside many of their compounds, so one that has been made can seem unstable, most of all where that element is among its competing phases.", "r²SCAN can give a metal moments that are too large, or that the real one lacks, and can choose the wrong order."], "structure": {"cell": {"a": 3.275, "b": 6.608, "c": 8.703}, "sites": [["Y", "2a", 0, 0, 0], ["Fe", "2d", 0.5, 0, 0.5], ["Fe", "8l", 0, 0.1843, 0.3385], ["B", "4j", 0.5, 0, 0.2504]], "relaxed_in": "r²SCAN", "starting_structure": "a calculated one from the Alexandria database"}, "values": {"anisotropy_constant_MJ_per_m3": 0.074, "anisotropy_energy_meV_per_magnetic_atom": 0.0087, "easy_axis": "b", "hard_axis": "a", "direction_is_clear_of_the_k_point_error": true, "anisotropy_field_T": 0.14, "magnetic_hardness_parameter": 0.23, "bound_on_the_energy_product_kJ_per_m3": 131, "spin_magnetisation_T": 1.31, "orbital_moments_μB": {"spins along b": {"Y": -0.008, "Fe1": 0.049, "Fe2": 0.044, "B": -0.002}, "spins along c": {"Y": -0.01, "Fe1": 0.049, "Fe2": 0.045, "B": -0.003}}}, "ground_state": {"method": "r²SCAN", "program": "dft", "energy_above_hull_meV_per_atom": 27, "magnetic_order": "ferromagnetic"}, "notes_on_the_results": {"notes": ["Spin–orbit coupling is added to the collinear state by second variation. In r²SCAN the spin moments within atomic spheres are Y −0.19, Fe1 2.36, Fe2 2.34, B −0.22 μB.", "The easiest direction is b. Spins along c cost 0.0087 meV per magnetic atom more, and along a, the hardest, 0.0186. The barrier between the first two is K = 0.074 MJ/m³, to within about 0.011 from the k-points and how they are summed.", "In meV per magnetic atom, the energy along c less that along b is made of +0.0238 from spin–orbit coupling in second variation with smearing, −0.0006 from removing the smearing and −0.0146 from the dipolar fields between the atoms (without a sample's shape). Half the change in each element's spin–orbit energy is Y +0.0046, Fe +0.0185, B −0.0001. That splits what two elements cause together equally between them, and would add up to the first part if second order were exact.", "Orbital moments are means over a site's atoms, projected on orthogonalised (Löwdin) atomic orbitals, in second variation, and positive where parallel to the atom's spin.", "The dipolar part is summed over the spin density of the run without spin–orbit coupling. It leaves out each atom's field on itself, taking an atom to be all the points that lie nearest to it. With touching spheres as the atoms, it would be −0.0136 meV per magnetic atom, in place of −0.0146.", "In its projected form, r²SCAN sees the spin density only along the direction that is being tested, so a tilt of the spins away from that direction has no exchange field. Symmetry lets the spins cant when they lie along some of these directions. The projected form leaves out the energy of that canting, which can exceed the whole anisotropy, and reverse its sign.", "The finest k-mesh has 5,184 points. The directions' energies are summed on it by tetrahedra, which have no smearing but converge more slowly with the k-mesh. The density, the spin and orbital moments and the elements' shares have a Gaussian smearing of 0.1 eV. The PAW data and the cutoff, of 561 eV, are the defaults of the DFT code."]}, "run_times": {"this_property": ["r²SCAN single point (8 atoms, 648 k-points, spin-polarised): 35 s on 4 vCPUs (Intel Xeon).", "NumPy and SciPy, dipolar sum over the spin density: 4 s on 4 vCPUs (Intel Xeon).", "r²SCAN single point with force-theorem magnetic anisotropy, continued from the converged state (8 atoms, 648 k-points, 5,184-point k-mesh for the non-self-consistent bands, spin-polarised): 5.8 min on 4 vCPUs (Intel Xeon).", "Together these used 26 vCPU-minutes."]}}